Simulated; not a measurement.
{"material": "amorphous B₄₃P₂₉Si₂₈ oxide", "family": "silicate glasses and oxynitrides", "design": {"base": "B", "second": "Si", "second_percent": 28, "third": "P", "third_percent": 29, "fourth": null, "fourth_percent": 0, "nitrogen": 0}, "nominal_atomic_percent": {"B": 14.68, "O": 65.87, "P": 9.9, "Si": 9.56}, "method": "One cell of this glass, which learned potentials quenched from the melt and DFT then relaxed. One cell's values scatter about the glass's. Springs kept the hot anions from pairing. So fast a quench leaves more disorder than a real glass has, and the composition may really crystallise or unmix. VASP then calculated the cells in r²SCAN+rVV10 at one k-point, without spin. A cell counts as relaxed if no force is over 0.15 eV/Å. A learned potential proposes how the ions follow a strain or a field, and directions in which it slides are pinned. That can leave one cell's modulus a fifth too high. The moduli are Voigt's averages, an upper bound. Neighbours are counted within 1.32 times the cation's usual distance to its three nearest anions, and their means are over the cations. The mean bond length averages each kind of bond's median. The formation energy is from the elements' crystals and molecules, whose runs had their own cutoff and k-meshes, with no correction. The electrons' responses are plain r²SCAN's. The spectrum is of independent electrons on a finer mesh, with the empty bands raised by HSE06's shift. Tauc's line is fitted where α is 30,000 to 200,000 per cm, and no gap is given where it ends well below the cells' lowest transitions. The index is at 633 nm, from ε∞ in a finite field, with that spectrum's dispersion.", "check_against_measurements": {"summary": "Against measurements on dense films and bulk glasses of oxides and oxynitrides, this method's mean error, and its root-mean-square error in a change, were: density 1% low and 5% (45 cases); Young's modulus 18% low and 21% (29 cases); index 1% high and 3% (34 cases); dielectric constant κ 3% low and 37% (76 cases); Tauc gap 13% low and 23% (31 cases, and 1 with no value). Over amorphous materials of all sorts, they were 1% high and 2% for 50 bond lengths, and 1% high and 13% for 53 coordination numbers. No formation energy or thermal conductivity was compared.", "properties": {"density": {"bar": "met", "least_change_taken_as_resolved": "12%"}, "Young's modulus": {"bar": "missed, with an error in a change of 21% (23% among films), against a bar of 11% and 64% for predicting no change", "least_change_taken_as_resolved": "26%"}, "refractive index": {"bar": "missed, with an error in a change of 4.1% among films, against a bar of 3.5% and 19% for predicting no change", "least_change_taken_as_resolved": "7%"}, "dielectric constant κ": {"bar": "missed, with an error in a change of 37% (45% among films), against a bar of 15% and 90% for predicting no change", "least_change_taken_as_resolved": "57%"}, "Tauc gap": {"bar": "missed, with an error in a change of 23%, against a bar of 9% and 39% for predicting no change", "least_change_taken_as_resolved": "26%"}, "mean bond length": {"bar": "missed, with an error in a change of 2.7% among films, against a bar of 2% and 22% for predicting no change", "least_change_taken_as_resolved": "4%"}, "mean coordination number": {"bar": "missed, with an error in a change of 13% (15% among films), against a bar of 10% and 69% for predicting no change", "least_change_taken_as_resolved": "17%"}}}, "atoms_in_the_cell": {"B": 14, "O": 64, "P": 10, "Si": 9}, "density_g_per_cm3": 2.337, "youngs_modulus_gpa": 64.065, "mean_coordination": 3.697, "mean_bond_length_angstrom": 1.504, "formation_energy_ev_per_atom": -2.544, "static_dielectric_constant": 4.235, "refractive_index": 1.511, "tauc_gap_ev": 7.31, "bulk_modulus_gpa": 40.547, "shear_modulus_gpa": 25.902, "electronic_dielectric_constant": 2.258, "hse06_gap_between_levels_at_gamma_ev": 7.033, "failures": [], "structure_from_the_learned_potential": {"cubic_cell_side_angstrom": 10.696, "positions_angstrom": {"B": [[2.297, 6.272, 5.942], [1.78, 9.796, 7.81], [4.276, 9.621, 8.511], [7.987, 6.846, 9.928], [4.535, 3.045, 3.922], [5.15, 6.694, 1.718], [0.912, 4.938, 1.142], [10.453, 6.335, 6.1], [6.182, 8.614, 9.759], [6.671, 9.016, 5.973], [3.27, 2.745, 8.803], [2.819, 5.148, 8.248], [0.174, 9.189, 2.292], [9.022, 2.711, 7.616]], "O": [[10.509, 5.904, 1.37], [8.486, 7.137, 0.481], [8.411, 1.372, 7.451], [1.426, 4.507, 2.399], [7.448, 8.272, 5.146], [3.218, 6.309, 9.014], [5.343, 8.675, 6.183], [2.589, 5.744, 4.587], [0.823, 3.889, 4.819], [9.932, 2.841, 8.712], [10.507, 1.668, 4.241], [3.216, 3.264, 3.945], [6.438, 2.977, 10.686], [3.906, 2.559, 7.548], [7.598, 4.611, 1.572], [2.772, 4.029, 8.994], [5.946, 7.742, 1.952], [6.409, 9.463, 0.116], [6.104, 1.624, 6.53], [10.429, 10.344, 2.914], [5.016, 5.762, 2.724], [5.157, 6.375, 5.194], [0.837, 10.288, 8.725], [1.482, 9.936, 6.491], [5.111, 1.286, 1.173], [4.476, 6.487, 0.523], [1.445, 1.827, 6.092], [4.088, 9.524, 1.489], [0.08, 7.808, 10.34], [9.541, 6.647, 5.082], [5.484, 4.033, 4.35], [0.479, 3.906, 0.229], [7.17, 10.07, 6.692], [0.174, 1.262, 10.447], [7.226, 5.825, 4.084], [8.074, 3.761, 7.576], [0.986, 6.808, 5.969], [4.838, 0.129, 8.26], [7.909, 1.028, 4.905], [2.074, 5.699, 0.495], [10.029, 5.624, 7.197], [9.948, 8.243, 2.025], [4.194, 2.313, 9.869], [2.703, 8.054, 10.603], [5.088, 1.82, 3.722], [3.753, 0.528, 5.916], [2.122, 1.694, 8.903], [1.855, 0.209, 4.086], [2.561, 5.251, 6.949], [2.298, 10.661, 0.025], [8.432, 5.765, 9.249], [1.217, 1.625, 2.104], [7.298, 2.165, 2.233], [7.025, 7.627, 9.366], [9.858, 2.901, 6.308], [4.138, 8.395, 3.96], [3.219, 7.452, 6.197], [4.395, 3.684, 1.366], [2.962, 9.355, 8.244], [1.5, 9.075, 1.999], [8.836, 2.66, 0.424], [4.994, 8.639, 9.092], [6.318, 10.329, 2.648], [7.528, 6.172, 6.725]], "P": [[0.292, 2.601, 5.417], [10.033, 7.232, 0.771], [1.367, 0.676, 9.712], [4.361, 7.809, 5.277], [4.912, 2.668, 0.446], [5.728, 5.503, 4.055], [3.064, 6.563, 10.517], [7.573, 3.236, 1.099], [0.711, 0.839, 3.21], [7.484, 0.897, 6.299]], "Si": [[2.192, 0.415, 5.65], [2.634, 9.324, 0.902], [2.068, 4.44, 3.834], [10.23, 2.817, 10.278], [7.963, 6.743, 5.279], [8.512, 5.295, 7.698], [6.014, 1.216, 2.556], [5.69, 9.303, 1.562], [4.648, 1.233, 7.096]]}}, "structure_relaxed_by_dft": {"cubic_cell_side_angstrom": 10.728, "positions_angstrom": {"B": [[2.308, 6.276, 5.971], [1.797, 9.832, 7.831], [4.292, 9.639, 8.52], [8.015, 6.844, 9.974], [4.547, 3.059, 3.946], [5.159, 6.718, 1.727], [0.921, 4.946, 1.146], [10.489, 6.347, 6.123], [6.197, 8.62, 9.794], [6.68, 9.053, 5.966], [3.3, 2.758, 8.837], [2.847, 5.171, 8.288], [0.175, 9.21, 2.297], [9.051, 2.715, 7.634]], "O": [[10.538, 5.907, 1.378], [8.525, 7.139, 0.492], [8.424, 1.378, 7.451], [1.452, 4.529, 2.401], [7.458, 8.28, 5.166], [3.23, 6.337, 9.061], [5.342, 8.726, 6.161], [2.602, 5.732, 4.619], [0.824, 3.871, 4.813], [9.948, 2.839, 8.744], [10.532, 1.647, 4.276], [3.225, 3.264, 3.951], [6.464, 2.992, 0.006], [3.916, 2.558, 7.573], [7.616, 4.617, 1.592], [2.818, 4.05, 9.036], [5.947, 7.775, 1.961], [6.414, 9.48, 0.117], [6.117, 1.633, 6.543], [10.454, 10.356, 2.94], [5.06, 5.776, 2.732], [5.176, 6.42, 5.188], [0.859, 10.353, 8.744], [1.509, 9.967, 6.507], [5.127, 1.313, 1.183], [4.461, 6.516, 0.546], [1.456, 1.825, 6.099], [4.097, 9.564, 1.486], [0.077, 7.804, 10.38], [9.568, 6.66, 5.107], [5.479, 4.064, 4.381], [0.489, 3.912, 0.227], [7.186, 10.12, 6.669], [0.178, 1.274, 10.472], [7.247, 5.826, 4.117], [8.106, 3.773, 7.586], [0.995, 6.815, 5.996], [4.85, 0.12, 8.255], [7.915, 1.068, 4.908], [2.064, 5.733, 0.484], [10.056, 5.638, 7.222], [9.993, 8.247, 2.029], [4.244, 2.318, 9.888], [2.705, 8.084, 10.644], [5.117, 1.843, 3.732], [3.765, 0.55, 5.913], [2.139, 1.72, 8.96], [1.846, 0.211, 4.094], [2.578, 5.273, 6.991], [2.296, 10.698, 0.019], [8.465, 5.771, 9.28], [1.173, 1.621, 2.121], [7.326, 2.166, 2.226], [7.03, 7.611, 9.429], [9.912, 2.898, 6.339], [4.115, 8.414, 3.966], [3.238, 7.466, 6.213], [4.394, 3.71, 1.334], [2.973, 9.386, 8.277], [1.498, 9.126, 1.985], [8.864, 2.69, 0.426], [5.024, 8.666, 9.099], [6.327, 10.367, 2.651], [7.557, 6.197, 6.756]], "P": [[0.296, 2.596, 5.435], [10.067, 7.234, 0.784], [1.379, 0.697, 9.744], [4.361, 7.839, 5.282], [4.932, 2.684, 0.442], [5.746, 5.524, 4.072], [3.063, 6.595, 10.559], [7.6, 3.246, 1.107], [0.69, 0.83, 3.229], [7.494, 0.914, 6.3]], "Si": [[2.203, 0.415, 5.654], [2.641, 9.367, 0.899], [2.075, 4.44, 3.843], [10.26, 2.829, 10.31], [7.988, 6.759, 5.302], [8.539, 5.309, 7.726], [6.035, 1.226, 2.566], [5.698, 9.337, 1.566], [4.659, 1.237, 7.104]]}}, "run_times": ["melt and quench on the learned potential PET-MAD-S 1.6 (with VASP's single points, to correct its pressure), 6 runs (97 to 99 atoms): 4,687 to 9,972 s each on 4 vCPUs (AMD EPYC).", "r²SCAN+rVV10 relaxation in VASP, 6 runs (97 to 99 atoms): 243 to 1,119 s each on 16 vCPUs (AMD EPYC, Intel Xeon).", "r²SCAN response to a field in VASP, 4 runs (97 to 99 atoms): 962 to 1,673 s each on 16 vCPUs (AMD EPYC).", "r²SCAN response to a field in VASP (again, by damped steps, as the Born charges had missed their sum rule), 2 runs (97 atoms): 2,009 to 2,806 s each on 16 vCPUs (AMD EPYC).", "r²SCAN+rVV10 force constants in VASP, 4 runs (97 to 99 atoms): 542 to 876 s each on 16 vCPUs (AMD EPYC, Intel Xeon).", "r²SCAN+rVV10 elastic constants in VASP, 6 runs (97 to 99 atoms): 725 to 1,118 s each on 16 vCPUs (AMD EPYC).", "HSE06 levels in VASP, 4 runs (97 to 99 atoms): 108 to 166 s each on 16 vCPUs (AMD EPYC, Intel Xeon).", "r²SCAN optical spectrum in VASP, 4 runs (97 to 99 atoms): 370 to 630 s each on 16 vCPUs (AMD EPYC, Intel Xeon)."]}